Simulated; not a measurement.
{"formula": "HfB2O5", "space_group": "P2_1/c", "property": "the elastic constants, and the bulk, shear and Young's moduli", "method": {"name": "small strains, starting from the crystal as relaxed in r²SCAN", "program": "our DFT code", "run_in": "r²SCAN", "as_run": ["Our DFT code strained the relaxed crystal, in r²SCAN."], "in_general": "The cell is strained slightly along each independent direction, its atoms are relaxed, and the elastic constants are read from the stresses, in the ground state's own method and magnetic order. The moduli are Hill's means for a dense polycrystal at 0 K. They say how a perfect crystal gives at first, and nothing of when it yields or breaks. Our DFT code, VASP or ABINIT gives the forces and stresses, and our own scripts fit the constants to them. Outside our DFT code they also relax the atoms, and they correct VASP's stress for its cutoff."}, "notes": ["Our DFT code strained the relaxed crystal, in r²SCAN."], "structure": {"cell": {"a": 4.384, "b": 6.906, "c": 8.97, "beta": 90.72}, "sites": [["Hf", "4e", 0.0012, 0.1123, 0.1707], ["B", "4e", 0.4643, 0.0869, 0.6664], ["B", "4e", 0.4727, 0.7293, 0.5764], ["O", "4e", 0.2132, 0.5903, 0.8206], ["O", "4e", 0.2315, 0.5971, 0.532], ["O", "4e", 0.3051, 0.1551, 0.8082], ["O", "4e", 0.3294, 0.6047, 0.1503], ["O", "4e", 0.3471, 0.2217, 0.5547]], "relaxed_in": "r²SCAN", "starting_structure": "a calculated one from the Materials Project"}, "values": {"bulk_modulus_in_GPa": 240, "shear_modulus_in_GPa": 147, "Young's_modulus_in_GPa": 367}, "notes_on_the_results": {"notes": ["Elastic constants in GPa (atoms relaxed under strains of about 1%, x along a and y in the plane of a and b): C₁₁ = 420, C₁₂ = 146, C₁₃ = 110, C₂₂ = 470, C₂₃ = 159, C₃₃ = 462, C₄₄ = 159, C₅₅ = 138, C₆₆ = 134, C₁₅ = −28.0, C₂₅ = −1.1, C₃₅ = −27.6, C₄₆ = −10.0.", "A polycrystal, by Hill's mean: bulk modulus 240 GPa, shear modulus 147 GPa, Young's modulus 367 GPa, Poisson's ratio 0.25."]}, "run_times": {"this_calculation": ["Our DFT code, r²SCAN relaxation in a fixed cell for the elastic constants, 9 runs (32 atoms, 72 k-points): from 21 s to 40 s (both of those: 5 steps) on 16 vCPUs (AMD EPYC), summing to 4.4 min."]}}